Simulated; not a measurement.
{"formula": "Li3AgU2Te6", "space_group": "C2/m", "property": "effective masses", "method": {"name": "r²SCAN+rVV10 without spin–orbit coupling or phonons, as the bare bands' conductivity masses, averaged over each edge's carriers at 300 K", "program": "The DFT code and BoltzTraP2 26.3.1", "known_error": "We have no test on magnets or on bands as narrow as its holes', whose masses depend strongly on the functional, and whose real carriers often hop as small polarons."}, "notes": ["A carrier's mass is the harmonic mean over directions.", "The distance to the next band is the least at one k-point, among the states within 0.1 eV of the edge.", "The moments are held in their order, which a real crystal may have lost at 300 K. Another order, even of nearly the same energy, can halve or double a heavy mass.", "In reality an actinide's 5f bands are much changed by spin–orbit coupling and by correlation, which are left out, so the figures for any edge that is made of them are only a rough guide.", "The remaining notes are on the crystal's structure and ground state.", "A partly filled 5f shell has several states in r²SCAN, and a calculation can end in one that is up to 0.1 eV per atom above the lowest, with another gap and another ranking of the magnetic orders.", "The ground state's moments on uranium are the spins alone, without the orbital moments that spin–orbit coupling brings. The real moments on uranium, and their order, may be quite different, or they may vanish.", "r²SCAN+rVV10 can choose the wrong magnetic order, or give one to a crystal that really has none."], "caution": "Some of these results are doubtful; see the notes after them.", "structure": {"cell": {"a": 7.409, "b": 12.947, "c": 7.426, "beta": 109.47}, "sites": [["Li", "2a", 0, 0, 0], ["Li", "4g", 0, 0.33, 0], ["Ag", "2d", 0, 0.5, 0.5], ["U", "4h", 0, 0.166, 0.5], ["Te", "4i", 0.249, 0, 0.7609], ["Te", "8j", 0.2482, 0.1679, 0.2464]], "relaxed_in": "r²SCAN+rVV10", "starting_structure": "a calculated one from the Alexandria database"}, "values": {"electron_mass_mₑ": 3.0, "electron_masses_by_direction_mₑ": {"at 2° from a": 1.6, "along b": 3.7, "at 2° from the normal to the ab plane": 9.9}, "electron_density_of_states_mass_mₑ": 4.5, "effective_density_of_conduction_states_at_300_K_per_cm3": 2.4e+20, "distance_to_the_next_conduction_band_of_its_spin_eV": 0.0, "hole_mass_mₑ": 4.4, "hole_masses_by_direction_mₑ": {"along b": 3.3, "at 5° from the normal to the bc plane": 3.4, "at 5° from c": 12}, "hole_density_of_states_mass_mₑ": 6.1, "effective_density_of_valence_states_at_300_K_per_cm3": 3.8e+20, "distance_to_the_next_valence_band_of_its_spin_eV": 0.0}, "ground_state": {"method": "r²SCAN+rVV10", "program": "dft", "energy_above_hull_meV_per_atom": 59, "magnetic_order": "antiferromagnetic"}, "notes_on_the_results": {"notes": ["The gap of these bands, 0.31 eV, is well under HSE06's, 1.29, so their edges may be other states than the real ones, or have other shapes.", "The magnetic cell is twice as large as the crystal's primitive cell. That folds the bands, so the next band can be the same one, brought from another wavevector.", "The remaining notes are on the crystal's structure and ground state.", "The ground state's band edges weren't searched for again with spin–orbit coupling, so its gap with that may be too wide.", "In r²SCAN+rVV10, a gap as narrow as this crystal's is often half the real one, or less."]}, "run_times": {"this_property": ["r²SCAN+rVV10 single point with band energies, 7 runs (24 atoms, 75 k-points, spin-polarised): from 54 s (bands at 2 k-points) to 5.0 min (bands at 320 k-points) on 16 vCPUs, summing to 16 min.", "BoltzTraP2, band interpolation and Boltzmann transport (24 atoms, 16 bands, 471 irreducible k-points): 18 s on 4 vCPUs (AMD EPYC).", "Together these used 4.2 vCPU-hours."]}}